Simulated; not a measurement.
{"material": "amorphous La₂Si₂O₇", "defect": "Nb in place of La", "method": "These results are calculated by density functional theory, in the hybrid HSE06 unless a key names another functional. The film is modelled by 6 periodic cells, with no surface, which were chosen from 8 for a low energy, a wide gap and few dangling bonds. First the learned potential PET-MAD-S 1.6 quenched them from the melt at about 70 K/ps, with springs to keep hot anions from pairing. r²SCAN then aged each by keeping whichever of over 100 local disturbances lowered it, and r²SCAN+rVV10 relaxed it to zero stress. Plain r²SCAN then relaxed its atoms once more. Each site is a random La atom of a cell. The film only relaxes about the defect, and isn't melted or annealed with it, so an impurity that was there during growth may be bonded otherwise. Our plane-wave PAW DFT code relaxed each charge at fixed volume and spin, first in r²SCAN (500 eV) from distorted starts and from the neighbouring charges' structures, and then in HSE06 (450 eV) from the best of those, at Γ. Spin–orbit coupling and zero-point motion are left out. Charged cells have Kumagai and Oba's correction, and vertical levels that of Gake et al., both in our own code, with the film's dielectric constants from perturbation theory in r²SCAN, at Γ in one to three of its cells.", "known_error": "In our tests, mostly on vacancies, H and main-group guests in oxides and nitrides, a site's thermodynamic level in HSE06 moved by 0.05 eV in VASP at the same structures (root mean square), by 0.2 in a cell four times as large, and by 0.2 with 60% more starts, which moved a mean of six sites by 0.1. Most hardly moved, and a few by 1 eV or more. Those starts moved HSE06's vertical levels by 0.4 eV, and formation energies in both HSE06 and r²SCAN by 0.2, apart from two sites in Si₃N₄. Where we compared them, HSE06's gaps of such cells lay from about 1.5 eV under measured ones (SiO₂ and AlN) to about 1 over (Nb₂O₅), so whether a level near an edge is in a real film's gap isn't settled.", "check_against_measurements": "In HSE06, eleven vertical levels in amorphous oxides were 0.9 eV from measured absorption, photoemission and detrapping energies (root mean square), which misses our bar of 0.6, though an absorption also has the attraction that these leave out. The error in a change was 1.2 eV, against 2.1 for predicting none. HSE06's thermodynamic levels in two silicate glasses failed against redox potentials in melts: under 80% of pairs were in order, and changes were worse than predicting none. A melt compensates each charge and these cells don't, and the errors follow the defect's charge, by about 1 eV for each unit.", "definitions": "A level is the Fermi level at which two relaxed charges are equal in energy, whatever barrier lies between them. A vertical level keeps the atoms of its first charge, and has no attraction between electron and hole. Each method's edges are its own highest filled and lowest empty levels of the same cell with nothing added. They can be tail states, and they and the film's own traps can lie on the miscoordinated atoms that a fast quench leaves. U is the level at which a charge gains an electron less that at which it loses one. It is given only at sites where every carrier is on or beside the defect, and the spin on the Nb changes in both steps with no bond between anions made or broken, so its mean needn't be the difference of the mean levels. A carrier counts as spread if under about half of it lies in a sphere of 15 atoms' volume. So small a cell can't hold a shallow, hydrogen-like state. A state with no unpaired electron is spin-restricted. Each method has its own state of each charge, which is the lowest that it found, except that one with a spread carrier has to be 0.7 eV lower to count, and one with a carrier trapped elsewhere 0.5 eV. Charges that weren't tried can be lower, as the film itself can trap further carriers. A bond is any contact within 0.45 Å of the covalent radii's sum that no third atom bridges at over 80°. Formation energies have the Fermi level at the method's own valence edge, and exchange atoms with bcc Nb and double hcp La. They leave out what the glass itself gained, where undoing the defect shows a gain. If the Nb held all the change, its formal valence would be the charge plus 3. An atom's spin or share is that in its Voronoi cell.", "charges_tried": ["+2", "+1", "0", "−1"], "site": "1 of 6", "place_angstrom": [5.5, 8.92, 10.52], "bonds_of_the_La_that_was_there_in_r2scan": "O at 2.42, O at 2.45, O at 2.50, O at 2.50, O at 2.52, O at 2.63, O at 2.66 Å", "the_host_cells_atoms_by_number_of_bonds_in_r2scan": {"La": {"6": 1, "7": 9, "8": 8, "9": 2}, "O": {"2": 4, "3": 41, "4": 25}, "Si": {"4": 20}}, "structure_before_relaxing_made_from_the_r2scan_host": {"lattice_angstrom": [[11.653, -0.298, -0.091], [-0.302, 11.568, 0.179], [-0.093, 0.178, 11.72]], "positions_angstrom": {"La1": [3.05, 7.36, 1.51], "La2": [6.47, 0.7, 4.07], "La3": [3.47, 11.09, 6.94], "La4": [6.36, 5.7, 11.92], "La5": [8.95, 8.42, 9.09], "La6": [4.01, 3.7, 6.88], "La7": [3.03, 3.12, 10.58], "La8": [7.84, 4.84, 3.77], "La9": [9.63, 1.43, 6.59], "La10": [5.71, 7.01, 6.27], "La11": [9.17, 8.69, 0.76], "La12": [8.57, 8.97, 4.64], "La13": [1.83, 1.69, 4.44], "La14": [0.8, 5.25, 5.15], "La15": [1.0, 9.19, 10.08], "La16": [8.25, 2.03, 0.75], "La17": [0.55, 9.43, 4.1], "La18": [9.4, 4.16, 9.6], "La19": [11.39, 0.55, 10.9], "O20": [3.84, 5.47, 2.42], "O21": [8.76, 4.33, 6.16], "O22": [4.44, 1.96, 8.68], "O23": [2.73, 4.1, 4.5], "O24": [10.22, 10.45, 3.8], "O25": [8.05, 2.73, 8.0], "O26": [0.82, 5.03, 11.79], "O27": [10.61, 6.12, 10.33], "O28": [3.31, 9.56, 11.32], "O29": [4.71, 10.83, 9.09], "O30": [1.0, 10.98, 5.93], "O31": [3.72, 4.87, 9.14], "O32": [5.69, 11.17, 6.44], "O33": [7.97, -0.02, 8.05], "O34": [0.23, 3.85, 2.39], "O35": [10.78, 2.97, 7.98], "O36": [6.52, 0.99, 10.16], "O37": [7.56, 9.22, 2.39], "O38": [1.23, 7.6, 6.42], "O39": [7.45, 6.61, 2.19], "O40": [8.63, 6.14, 8.18], "O41": [8.06, 11.12, 5.7], "O42": [10.46, 9.49, 10.63], "O43": [6.14, 7.95, 4.11], "O44": [10.28, 7.98, 2.83], "O45": [1.17, 2.32, 9.37], "O46": [5.41, 7.98, 1.34], "O47": [3.39, 6.13, 6.46], "O48": [8.51, 0.49, 2.81], "O49": [10.4, 10.99, 7.6], "O50": [1.55, 3.96, 7.16], "O51": [1.65, 11.4, 3.25], "O52": [1.45, 2.31, 0.5], "O53": [10.66, 6.03, 1.2], "O54": [1.34, 11.13, 11.65], "O55": [3.66, 11.09, 1.59], "O56": [4.09, 11.18, 4.22], "O57": [7.81, 4.11, 11.17], "O58": [0.66, 1.55, 6.87], "O59": [7.17, 2.53, 5.49], "O60": [6.12, 1.41, 1.72], "O61": [10.69, 6.03, 6.61], "O62": [3.95, 0.71, 10.83], "O63": [10.16, -0.5, 1.01], "O64": [0.85, 6.93, 3.27], "O65": [4.82, 3.41, 0.33], "O66": [7.3, 9.07, 7.2], "O67": [8.18, 6.73, 5.61], "O68": [11.04, 1.25, 2.76], "O69": [9.22, 3.16, 2.77], "O70": [10.53, 2.89, 11.73], "O71": [5.28, 4.91, 4.62], "O72": [1.35, 10.97, 8.48], "O73": [6.67, 3.88, 2.0], "O74": [4.08, 6.75, 11.0], "O75": [11.21, 8.07, 8.29], "O76": [10.62, 8.46, 5.73], "O77": [5.19, 7.18, 8.74], "O78": [3.65, 8.7, 6.68], "O79": [7.6, 7.63, 10.94], "O80": [2.58, 7.3, 8.74], "O81": [3.49, 1.66, 5.88], "O82": [9.09, 1.1, 10.24], "O83": [4.41, 2.93, 3.01], "O84": [7.55, 10.25, 10.46], "O85": [6.26, 4.59, 7.09], "O86": [11.2, 2.86, 4.73], "O87": [2.76, 9.1, 3.09], "O88": [10.27, 5.47, 3.82], "O89": [0.98, 7.61, 11.83], "Si90": [9.04, 5.86, 6.67], "Si91": [5.41, 2.85, 1.72], "Si92": [0.38, 3.47, 0.78], "Si93": [0.31, 11.45, 7.35], "Si94": [5.01, 0.74, 9.56], "Si95": [6.53, 7.95, 2.53], "Si96": [10.01, -0.03, 2.56], "Si97": [7.11, 10.66, 6.96], "Si98": [7.39, 3.51, 6.77], "Si99": [7.89, 0.19, 9.69], "Si100": [11.33, 7.54, 6.81], "Si101": [3.9, 6.44, 9.42], "Si102": [0.68, 2.85, 7.93], "Si103": [2.75, 7.46, 7.09], "Si104": [-0.1, 6.41, 11.7], "Si105": [10.93, 6.48, 2.76], "Si106": [3.11, 10.69, 3.06], "Si107": [4.08, 4.46, 3.64], "Si108": [2.93, 11.05, 11.85], "Si109": [10.71, 2.8, 3.18], "Nb110": [5.5, 8.92, 10.52]}}, "gap_in_hse06_ev": 6.17, "gap_in_r2scan_ev": 4.92, "levels": [{"charges": "+2/+1", "above_valence_edge_in_hse06_ev": 3.3, "below_conduction_edge_in_hse06_ev": 2.86, "above_valence_edge_in_r2scan_ev": 2.66}, {"charges": "+1/0", "above_valence_edge_in_hse06_ev": 3.92, "below_conduction_edge_in_hse06_ev": 2.25, "above_valence_edge_in_r2scan_ev": 3.23}, {"charges": "0/−1", "above_valence_edge_in_hse06_ev": 4.61, "below_conduction_edge_in_hse06_ev": 1.55, "above_valence_edge_in_r2scan_ev": 3.86}], "vertical_levels": [{"from_charge": "+2", "to_charge": "+1", "above_valence_edge_in_hse06_ev": 4.87, "below_conduction_edge_in_hse06_ev": 1.3}, {"from_charge": "+1", "to_charge": "+2", "above_valence_edge_in_hse06_ev": 1.68, "below_conduction_edge_in_hse06_ev": 4.48}, {"from_charge": "+1", "to_charge": "0", "above_valence_edge_in_hse06_ev": 5.33, "below_conduction_edge_in_hse06_ev": 0.84}, {"from_charge": "0", "to_charge": "+1", "above_valence_edge_in_hse06_ev": 2.47, "below_conduction_edge_in_hse06_ev": 3.69}, {"from_charge": "0", "to_charge": "−1", "above_valence_edge_in_hse06_ev": 6.15, "below_conduction_edge_in_hse06_ev": 0.02}, {"from_charge": "−1", "to_charge": "0", "above_valence_edge_in_hse06_ev": 3.2, "below_conduction_edge_in_hse06_ev": 2.97}], "u_by_charge_in_hse06_ev": {"+1": 0.61, "0": 0.7}, "states_in_hse06": [{"charge": "+2", "unpaired_electrons": 0, "lowest_of_the_charges_tried_at_fermi_levels": "below 3.30 eV", "formation_energy_in_r2scan_ev": -0.45, "correction_included_in_hse06_ev": 0.26, "bonds_of_the_added_Nb": "O at 1.85, O at 1.93, O at 1.98, O at 2.07, O at 2.08, O at 2.23 Å", "unpaired_electrons_tried_in_either_method": [0], "starts": {"HSE06": 1, "r²SCAN": 8}, "largest_force_ev_per_angstrom": 0.011, "relaxed_positions_of_atoms_that_moved_over_0.15_angstrom": {"La1": [3.0, 7.43, 1.72], "La4": [6.2, 5.47, 11.94], "La5": [9.22, 8.95, 8.66], "La6": [3.99, 3.79, 7.04], "La7": [2.88, 3.35, 10.68], "La10": [5.72, 7.06, 6.05], "La11": [9.39, 8.49, 0.73], "La13": [2.11, 1.69, 4.37], "La14": [0.7, 5.11, 5.19], "La18": [9.34, 4.36, 9.5], "La19": [11.44, 0.44, 11.0], "O22": [4.38, 2.5, 8.99], "O28": [3.82, 9.76, 11.12], "O29": [4.51, 11.4, 8.82], "O31": [3.96, 5.21, 9.42], "O32": [5.68, 11.12, 6.28], "O33": [7.89, -0.28, 8.16], "O35": [10.74, 2.97, 8.13], "O36": [6.46, 1.2, 10.11], "O37": [7.77, 9.04, 2.28], "O39": [7.24, 6.48, 2.14], "O40": [8.69, 6.46, 8.11], "O41": [8.08, 11.29, 5.73], "O43": [6.13, 8.08, 3.99], "O46": [5.41, 8.24, 1.29], "O47": [3.53, 6.13, 6.64], "O48": [8.5, 0.31, 2.61], "O50": [1.52, 3.97, 7.32], "O54": [1.52, 10.95, 11.56], "O56": [3.94, 11.5, 4.17], "O58": [0.55, 1.55, 7.01], "O59": [7.22, 2.66, 5.37], "O62": [3.93, 0.92, 10.89], "O63": [10.42, -0.86, 1.1], "O66": [7.37, 9.08, 6.91], "O68": [10.99, 1.18, 2.6], "O71": [5.32, 5.08, 4.58], "O74": [4.08, 7.07, 11.24], "O77": [5.23, 7.76, 9.26], "O79": [7.15, 7.74, 11.23], "O80": [2.67, 7.47, 8.79], "O81": [3.48, 1.75, 6.04], "O82": [8.91, 0.56, 10.5], "O84": [6.71, 10.19, 10.51], "O87": [2.81, 9.17, 3.27], "Si94": [4.9, 1.1, 9.57], "Si99": [7.58, 0.07, 9.76], "Si101": [3.95, 6.77, 9.64], "Si108": [3.12, 11.1, 11.76], "Nb110": [5.58, 8.7, 10.97]}}, {"charge": "+1", "unpaired_electrons": 1, "carriers": "on or beside the defect", "lowest_of_the_charges_tried_at_fermi_levels": "above 3.30 eV and below 3.92 eV", "formation_energy_in_r2scan_ev": 2.22, "correction_included_in_hse06_ev": 0.04, "bonds_of_the_added_Nb": "O at 1.99, O at 2.06, O at 2.07, O at 2.07, O at 2.11, O at 2.31 Å", "atoms_with_most_spin": [{"atom": "Nb110", "spin": 0.76}], "unpaired_electrons_tried_in_either_method": [1], "starts": {"HSE06": 1, "r²SCAN": 9}, "largest_force_ev_per_angstrom": 0.031, "relaxed_positions_of_atoms_that_moved_over_0.15_angstrom": {"La1": [3.01, 7.45, 1.62], "La6": [4.0, 3.76, 7.03], "La7": [2.94, 3.3, 10.66], "La10": [5.65, 7.03, 6.03], "La11": [9.34, 8.54, 0.81], "La13": [2.01, 1.71, 4.44], "O22": [4.46, 2.44, 8.96], "O26": [0.69, 4.95, 11.69], "O28": [3.77, 9.66, 11.15], "O29": [4.56, 11.32, 8.79], "O31": [3.92, 5.15, 9.35], "O32": [5.72, 10.94, 6.27], "O33": [7.89, -0.14, 8.11], "O37": [7.74, 9.14, 2.39], "O38": [1.23, 7.53, 6.58], "O46": [5.52, 8.17, 1.25], "O47": [3.44, 6.11, 6.61], "O48": [8.52, 0.38, 2.62], "O50": [1.53, 4.0, 7.32], "O54": [1.48, 10.91, 11.53], "O56": [4.03, 11.42, 4.15], "O62": [3.89, 0.85, 10.82], "O63": [10.41, -0.76, 1.1], "O66": [7.45, 9.03, 7.09], "O70": [10.43, 2.78, 11.66], "O71": [5.28, 5.08, 4.58], "O74": [4.06, 6.96, 11.25], "O75": [11.05, 8.06, 8.3], "O77": [5.24, 7.66, 9.25], "O79": [7.44, 7.69, 11.08], "O80": [2.65, 7.44, 8.83], "O81": [3.52, 1.73, 6.02], "O82": [8.95, 0.65, 10.46], "O84": [6.99, 10.07, 10.4], "Si92": [0.26, 3.39, 0.72], "Si94": [4.94, 1.02, 9.55], "Si99": [7.65, 0.03, 9.74], "Si101": [3.93, 6.71, 9.64], "Si108": [3.09, 11.04, 11.72], "Nb110": [5.6, 8.65, 10.94]}}, {"charge": "0", "unpaired_electrons": 2, "carriers": "on or beside the defect", "lowest_of_the_charges_tried_at_fermi_levels": "above 3.92 eV and below 4.61 eV", "formation_energy_in_r2scan_ev": 5.44, "bonds_of_the_added_Nb": "O at 2.14, O at 2.16, O at 2.18, O at 2.22, O at 2.27, O at 2.29 Å", "atoms_with_most_spin": [{"atom": "Nb110", "spin": 1.56}], "other_minima": [{"uncorrected_energy_over_this_in_hse06_ev": 0.14, "unpaired_electrons": 2}, {"uncorrected_energy_over_this_in_hse06_ev": 0.51, "unpaired_electrons": 0}], "unpaired_electrons_tried_in_either_method": [0, 2], "starts": {"HSE06": 3, "r²SCAN": 14}, "largest_force_ev_per_angstrom": 0.028, "relaxed_positions_of_atoms_that_moved_over_0.15_angstrom": {"La5": [8.74, 8.4, 9.12], "La6": [3.98, 3.76, 7.02], "La7": [2.96, 3.27, 10.66], "O20": [3.76, 5.58, 2.49], "O22": [4.45, 2.38, 8.93], "O28": [3.6, 9.62, 11.15], "O29": [4.56, 11.26, 8.81], "O31": [3.8, 5.09, 9.31], "O32": [5.7, 11.0, 6.28], "O38": [1.23, 7.55, 6.58], "O47": [3.44, 6.12, 6.6], "O48": [8.5, 0.43, 2.67], "O54": [1.41, 10.96, 11.54], "O56": [4.03, 11.4, 4.13], "O63": [10.34, -0.66, 1.08], "O66": [7.39, 9.04, 7.08], "O71": [5.29, 5.06, 4.61], "O74": [4.09, 6.92, 11.19], "O75": [11.05, 8.07, 8.3], "O77": [5.34, 7.42, 9.11], "O80": [2.67, 7.45, 8.82], "O82": [8.97, 0.74, 10.4], "O84": [7.07, 10.1, 10.43], "Si94": [4.93, 0.98, 9.54], "Si99": [7.67, 0.05, 9.74], "Si101": [3.97, 6.65, 9.58], "Si108": [3.02, 11.03, 11.71], "Nb110": [5.57, 8.65, 10.9]}}, {"charge": "−1", "unpaired_electrons": 3, "carriers": "on or beside the defect", "lowest_of_the_charges_tried_at_fermi_levels": "above 4.61 eV", "formation_energy_in_r2scan_ev": 9.3, "correction_included_in_hse06_ev": 0.21, "bonds_of_the_added_Nb": "O at 2.20, O at 2.21, O at 2.30, O at 2.31, O at 2.32 Å", "atoms_with_most_spin": [{"atom": "Nb110", "spin": 2.35}], "other_minima": [{"uncorrected_energy_over_this_in_hse06_ev": 0.53, "unpaired_electrons": 1}], "unpaired_electrons_tried_in_either_method": [1, 3], "starts": {"HSE06": 3, "r²SCAN": 16}, "largest_force_ev_per_angstrom": 0.019, "relaxed_positions_of_atoms_that_moved_over_0.15_angstrom": {"La5": [8.78, 8.45, 9.11], "La6": [3.94, 3.75, 7.04], "La7": [2.98, 3.22, 10.69], "O20": [3.71, 5.54, 2.48], "O22": [4.46, 2.33, 8.91], "O27": [10.73, 5.97, 10.31], "O28": [3.53, 9.59, 11.29], "O29": [4.55, 11.19, 8.82], "O31": [3.57, 5.02, 9.31], "O32": [5.71, 11.05, 6.29], "O35": [10.76, 2.87, 8.09], "O52": [1.37, 2.17, 0.51], "O53": [10.81, 6.0, 1.19], "O54": [1.39, 11.0, 11.56], "O56": [4.04, 11.33, 4.16], "O68": [11.03, 1.22, 2.92], "O74": [4.3, 6.96, 10.98], "O77": [5.24, 6.98, 8.51], "O78": [3.67, 8.63, 6.54], "O80": [2.66, 7.45, 8.76], "O81": [3.45, 1.69, 6.04], "O82": [9.02, 0.9, 10.31], "O84": [7.29, 10.17, 10.42], "O89": [1.11, 7.49, 11.73], "Si94": [4.94, 0.93, 9.53], "Si99": [7.75, 0.12, 9.7], "Si101": [3.99, 6.57, 9.42], "Si104": [0.02, 6.3, 11.67], "Nb110": [5.69, 8.82, 11.08]}}]}